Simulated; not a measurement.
{"material": "amorphous Hf₅₄Al₄₆ oxide", "family": "amorphous high-κ oxides", "design": {"base": "Hf", "second": "Al", "second_percent": 46, "third": null, "third_percent": 0, "fourth": null, "fourth_percent": 0, "nitrogen": 0}, "nominal_atomic_percent": {"Al": 16.61, "Hf": 19.49, "O": 63.9}, "method": "One cell of this glass, which learned potentials quenched from the melt and DFT then relaxed. One cell's values scatter about the glass's. Springs kept the hot anions from pairing. So fast a quench leaves more disorder than a real glass has, and the composition may really crystallise or unmix. VASP then calculated the cells in r²SCAN+rVV10 at one k-point, without spin. A cell counts as relaxed if no force is over 0.15 eV/Å. A learned potential proposes how the ions follow a strain or a field, and directions in which it slides are pinned. That can leave one cell's modulus a fifth too high. The moduli are Voigt's averages, an upper bound. Neighbours are counted within 1.32 times the cation's usual distance to its three nearest anions, and their means are over the cations. The mean bond length averages each kind of bond's median. The formation energy is from the elements' crystals and molecules, whose runs had their own cutoff and k-meshes, with no correction. The electrons' responses are plain r²SCAN's. The spectrum is of independent electrons on a finer mesh, with the empty bands raised by HSE06's shift. Tauc's line is fitted where α is 30,000 to 200,000 per cm, and no gap is given where it ends well below the cells' lowest transitions. The index is at 633 nm, from ε∞ in a finite field, with that spectrum's dispersion.", "check_against_measurements": {"summary": "Against measurements on dense films and bulk glasses of oxides and oxynitrides, this method's mean error, and its root-mean-square error in a change, were: density 1% low and 5% (45 cases); Young's modulus 18% low and 21% (29 cases); index 1% high and 3% (34 cases); dielectric constant κ 3% low and 37% (76 cases); Tauc gap 13% low and 23% (31 cases, and 1 with no value). Over amorphous materials of all sorts, they were 1% high and 2% for 50 bond lengths, and 1% high and 13% for 53 coordination numbers. No formation energy or thermal conductivity was compared.", "properties": {"density": {"bar": "met", "least_change_taken_as_resolved": "12%"}, "Young's modulus": {"bar": "missed, with an error in a change of 21% (23% among films), against a bar of 11% and 64% for predicting no change", "least_change_taken_as_resolved": "26%"}, "refractive index": {"bar": "missed, with an error in a change of 4.1% among films, against a bar of 3.5% and 19% for predicting no change", "least_change_taken_as_resolved": "7%"}, "dielectric constant κ": {"bar": "missed, with an error in a change of 37% (45% among films), against a bar of 15% and 90% for predicting no change", "least_change_taken_as_resolved": "57%"}, "Tauc gap": {"bar": "missed, with an error in a change of 23%, against a bar of 9% and 39% for predicting no change", "least_change_taken_as_resolved": "26%"}, "mean bond length": {"bar": "missed, with an error in a change of 2.7% among films, against a bar of 2% and 22% for predicting no change", "least_change_taken_as_resolved": "4%"}, "mean coordination number": {"bar": "missed, with an error in a change of 13% (15% among films), against a bar of 10% and 69% for predicting no change", "least_change_taken_as_resolved": "17%"}}}, "atoms_in_the_cell": {"Al": 16, "Hf": 19, "O": 62}, "density_g_per_cm3": 6.964, "youngs_modulus_gpa": 150.591, "mean_coordination": 5.457, "mean_bond_length_angstrom": 1.991, "formation_energy_ev_per_atom": -3.504, "bulk_modulus_gpa": 131.694, "shear_modulus_gpa": 57.503, "failures": [], "structure_from_the_learned_potential": {"cubic_cell_side_angstrom": 10.485, "positions_angstrom": {"Al": [[5.972, 1.631, 9.867], [6.913, 3.213, 4.638], [2.764, 5.052, 1.752], [7.747, 2.05, 7.232], [2.673, 0.046, 7.689], [8.2, 5.27, 2.736], [4.842, 9.248, 3.205], [2.043, 9.763, 10.349], [2.469, 4.374, 7.326], [4.943, 1.169, 5.515], [9.431, 6.737, 6.524], [5.617, 10.206, 7.737], [0.29, 2.267, 7.25], [0.578, 4.037, 9.848], [7.391, 9.282, 9.94], [0.448, 6.753, 1.058]], "Hf": [[5.762, 4.157, 7.527], [8.521, 8.28, 1.998], [9.19, 1.756, 0.288], [7.393, 9.432, 5.526], [1.457, 7.519, 8.477], [3.877, 7.325, 6.192], [9.746, 9.99, 8.014], [6.872, 7.17, 7.869], [2.268, 0.805, 3.203], [2.629, 2.087, 0.355], [6.893, 0.776, 2.575], [9.689, 0.941, 4.211], [5.533, 6.276, 3.644], [4.503, 7.309, 0.273], [1.549, 8.192, 3.478], [0.305, 4.054, 4.451], [5.561, 3.717, 1.344], [8.363, 5.643, 10.091], [3.531, 3.628, 4.294]], "O": [[7.068, 2.029, 0.704], [1.933, 4.513, 3.285], [1.09, 0.686, 7.311], [3.421, 1.502, 4.666], [5.096, 0.077, 2.048], [9.166, 10.278, 6.001], [6.905, 4.866, 4.032], [1.974, 4.094, 0.454], [0.685, 9.274, 9.355], [7.123, 4.939, 1.244], [4.395, 4.788, 2.677], [8.71, 6.182, 8.069], [2.123, 3.746, 5.735], [5.071, 7.977, 4.583], [2.913, 0.488, 9.399], [8.851, 0.024, 9.87], [5.74, 10.396, 4.451], [7.886, 9.061, 8.117], [9.267, 1.678, 8.033], [0.515, 6.11, 9.864], [10.229, 5.689, 5.432], [2.826, 8.751, 7.486], [7.294, 9.63, 1.223], [4.609, 2.56, 10.427], [1.943, 0.311, 1.244], [5.988, 10.46, 9.407], [5.622, 8.674, 6.915], [2.772, 8.154, 10.211], [0.715, 9.978, 3.975], [7.771, 1.668, 4.372], [4.192, 5.416, 0.429], [5.431, 6.119, 6.992], [5.944, 7.925, 9.571], [6.709, 0.67, 6.67], [9.111, 1.117, 2.137], [0.773, 2.048, 3.52], [6.602, 2.522, 8.519], [5.004, 7.696, 2.125], [5.277, 2.956, 5.518], [3.933, 3.716, 7.939], [3.202, 2.45, 2.241], [2.574, 6.127, 7.538], [9.239, 3.992, 3.275], [10.458, 8.03, 7.249], [8.174, 9.636, 3.639], [9.313, 3.866, 10.165], [0.999, 3.694, 8.125], [0.63, 2.137, 10.255], [7.504, 6.964, 3.041], [8.32, 7.703, 10.467], [7.498, 3.547, 6.366], [4.218, 0.565, 7.04], [2.211, 7.445, 5.094], [10.1, 2.496, 5.659], [5.984, 2.667, 2.975], [4.162, 5.528, 4.992], [6.627, 5.295, 9.069], [3.088, 9.335, 3.245], [0.082, 8.31, 1.879], [1.997, 6.67, 1.914], [9.413, 6.034, 1.562], [7.909, 7.513, 5.966]]}}, "structure_relaxed_by_dft": {"cubic_cell_side_angstrom": 10.471, "positions_angstrom": {"Al": [[5.967, 1.641, 9.853], [6.907, 3.211, 4.625], [2.765, 5.034, 1.754], [7.738, 2.052, 7.214], [2.662, 0.04, 7.678], [8.196, 5.274, 2.731], [4.833, 9.226, 3.199], [2.026, 9.735, 10.346], [2.457, 4.36, 7.314], [4.954, 1.163, 5.523], [9.412, 6.732, 6.502], [5.602, 10.185, 7.737], [0.279, 2.265, 7.239], [0.578, 4.012, 9.84], [7.371, 9.279, 9.932], [0.465, 6.755, 1.054]], "Hf": [[5.754, 4.155, 7.501], [8.523, 8.288, 1.992], [9.178, 1.757, 0.298], [7.369, 9.415, 5.519], [1.444, 7.504, 8.458], [3.88, 7.31, 6.191], [9.725, 9.978, 8.004], [6.87, 7.163, 7.873], [2.276, 0.799, 3.209], [2.629, 2.07, 0.354], [6.873, 0.787, 2.574], [9.678, 0.932, 4.209], [5.533, 6.268, 3.635], [4.487, 7.283, 0.268], [1.544, 8.176, 3.48], [0.31, 4.043, 4.431], [5.559, 3.728, 1.327], [8.378, 5.643, 10.077], [3.538, 3.617, 4.286]], "O": [[7.06, 2.043, 0.706], [1.934, 4.507, 3.28], [1.081, 0.687, 7.298], [3.44, 1.497, 4.66], [5.074, 0.082, 2.047], [9.135, 10.275, 6.0], [6.909, 4.86, 4.021], [1.975, 4.083, 0.452], [0.678, 9.262, 9.335], [7.127, 4.944, 1.241], [4.394, 4.787, 2.677], [8.713, 6.164, 8.049], [2.114, 3.73, 5.722], [5.077, 7.969, 4.581], [2.901, 0.471, 9.389], [8.839, 0.023, 9.859], [5.73, 10.379, 4.439], [7.857, 9.06, 8.105], [9.249, 1.68, 8.028], [0.496, 6.099, 9.849], [10.211, 5.703, 5.387], [2.814, 8.734, 7.466], [7.281, 9.631, 1.226], [4.602, 2.55, 10.421], [1.948, 0.3, 1.252], [5.986, 10.46, 9.4], [5.61, 8.659, 6.908], [2.753, 8.122, 10.182], [0.71, 9.958, 3.976], [7.751, 1.658, 4.368], [4.209, 5.38, 0.429], [5.417, 6.117, 7.004], [5.913, 7.934, 9.566], [6.68, 0.678, 6.66], [9.099, 1.106, 2.14], [0.779, 2.044, 3.533], [6.593, 2.531, 8.506], [4.987, 7.68, 2.114], [5.277, 2.952, 5.52], [3.924, 3.7, 7.919], [3.187, 2.454, 2.241], [2.567, 6.111, 7.53], [9.238, 3.979, 3.235], [10.433, 8.027, 7.229], [8.176, 9.615, 3.638], [9.306, 3.855, 10.169], [0.988, 3.688, 8.113], [0.632, 2.12, 10.24], [7.493, 6.968, 3.026], [8.293, 7.698, 10.443], [7.488, 3.553, 6.352], [4.206, 0.554, 7.031], [2.227, 7.405, 5.073], [10.07, 2.5, 5.654], [5.961, 2.674, 2.978], [4.179, 5.502, 5.001], [6.63, 5.297, 9.061], [3.083, 9.319, 3.256], [0.101, 8.32, 1.853], [2.013, 6.662, 1.91], [9.411, 6.055, 1.57], [7.888, 7.5, 5.962]]}}, "run_times": ["melt and quench on the learned potential PET-MAD-S 1.6 (with VASP's single points, to correct its pressure), 5 runs (97 atoms): 5,358 to 7,138 s each on 4 vCPUs (AMD EPYC, Intel Xeon).", "r²SCAN+rVV10 relaxation in VASP, 6 runs (97 atoms): 229 to 398 s each on 16 vCPUs (AMD EPYC, Intel Xeon).", "r²SCAN response to a field in VASP, 4 runs (97 atoms): 876 to 1,754 s each on 16 vCPUs (AMD EPYC, Intel Xeon).", "r²SCAN+rVV10 force constants in VASP, 4 runs (97 atoms): 421 to 874 s each on 16 vCPUs (AMD EPYC, Intel Xeon).", "r²SCAN+rVV10 elastic constants in VASP, 6 runs (97 atoms): 672 to 1,707 s each on 16 vCPUs (AMD EPYC, Intel Xeon).", "HSE06 levels in VASP, 4 runs (97 atoms): 92 to 230 s each on 16 vCPUs (AMD EPYC, Intel Xeon).", "r²SCAN optical spectrum in VASP, 4 runs (97 atoms): 379 to 540 s each on 16 vCPUs (AMD EPYC, Intel Xeon).", "melt and quench on the learned potential PET-MAD-S 1.6 (97 atoms): 4,944 s on 4 vCPUs (AMD EPYC)."]}